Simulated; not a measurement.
{"formula": "BaRhZnIn", "space_group": "R3m", "property": "electric field gradients and quadrupole couplings", "method": {"name": "r²SCAN", "program": "dft", "known_error": "In our tests on 74 crystals, 83 quadrupole couplings of various elements lay typically 10% from the measured ones, and within 25% four times in five, though small ones can be far off."}, "notes": ["The gradients are for atoms at rest. Vzz is the tensor's principal value of largest size. A coupling is the size of eQVzz/h, for the isotope's tabulated quadrupole moment Q (Stone, IAEA, INDC(NDS)-0833, 2021).", "Spin–orbit coupling is left out, which can move the gradients at and beside In. In our tests it moved some heavy elements' by next to nothing, and Bi's in Bi₂Se₃ by over half."], "caution": "Some of these results are doubtful; see the notes after them.", "structure": {"cell": {"a": 4.44, "c": 18.409}, "sites": [["Ba", "3a", 0, 0, 0], ["Rh", "3a", 0, 0, 0.2024], ["Zn", "3a", 0, 0, 0.5371], ["In", "3a", 0, 0, 0.8086]], "relaxed_in": "r²SCAN", "starting_structure": "a calculated one from the Alexandria database"}, "values": {"sites": {"Ba": {"Vzz_1e21_V_per_m2": -13.3, "asymmetry": 0.0, "isotope": "137Ba", "quadrupole_coupling_size_MHz": 75.9, "highest_NQR_line_MHz": 37.9}, "Rh": {"Vzz_1e21_V_per_m2": 3.47, "asymmetry": 0.0}, "Zn": {"Vzz_1e21_V_per_m2": 8.5, "asymmetry": 0.0, "isotope": "67Zn", "quadrupole_coupling_size_MHz": 25.1, "highest_NQR_line_MHz": 7.52}, "In": {"Vzz_1e21_V_per_m2": 0.53, "asymmetry": 0.0, "Vzz_axis": "along c", "isotope": "115In", "quadrupole_coupling_size_MHz": 9.9, "highest_NQR_line_MHz": 1.65}}}, "ground_state": {"method": "r²SCAN", "program": "dft", "energy_above_hull_meV_per_atom": 88, "magnetic_order": "none"}, "notes_on_the_results": {"notes": ["By Löwdin's projections, In's p orbital along the axis of Vzz holds 0.83 electrons, and the two across it 0.77 each on average. These counts move charge from anions to cations, so they compare only between sites with like neighbours, and to about 0.03 electron. In our tests an imbalance of under 0.2 electron followed the gradient poorly.", "At Ba, Rh and Zn, a coarser mesh of k-points may change the gradient by up to a quarter, or by 0.04 × 10²¹ V/m² where it is small."]}, "run_times": {"this_property": ["r²SCAN single point with electric field gradients, 2 runs (4 atoms): 29 s (5,324 k-points) and 39 s (10,584 k-points) on 16 vCPUs.", "r²SCAN single point (4 atoms, 2,646 k-points): 58 s on 4 vCPUs (Intel Xeon).", "Together these used 22 vCPU-minutes."]}}